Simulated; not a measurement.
{"formula": "BiAlTeO6", "space_group": "P312", "property": "effective masses", "method": {"name": "r²SCAN without spin–orbit coupling or phonons, as the bare bands' conductivity masses, averaged over each edge's carriers at 300 K", "program": "The DFT code and BoltzTraP2 26.3.1", "known_error": "Without spin–orbit coupling, masses in compounds of Tl, Pb, Bi, Po or At can be far off, and in our tests on two lead chalcogenides were about four times the measured ones or more."}, "notes": ["A carrier's mass is the harmonic mean over directions.", "The distance to the next band is the least at one k-point, among the states within 0.1 eV of the edge.", "Spin–orbit coupling on its heavy atoms can change the masses markedly.", "Coordinates of k are in the reciprocal axes of the conventional cell.", "The remaining notes are on the crystal's structure and ground state.", "With spin–orbit coupling a gap in r²SCAN is usually too narrow, so it needn't be nearer the real one than the gap without."], "structure": {"cell": {"a": 5.078, "c": 5.019}, "sites": [["Bi", "1a", 0, 0, 0], ["Al", "1d", "1/3", "2/3", 0.5], ["Te", "1f", "2/3", "1/3", 0.5], ["O", "6l", 0.0024, 0.3749, 0.2893]], "relaxed_in": "r²SCAN", "starting_structure": "a calculated one from the Open Quantum Materials Database"}, "values": {"electron_mass_mₑ": 0.7, "electron_masses_by_direction_mₑ": {"in the ab plane": 0.65, "along c": 0.83}, "electron_density_of_states_mass_mₑ": 0.77, "effective_density_of_conduction_states_at_300_K_per_cm3": 1.7e+19, "conduction_bottom_at": "A", "distance_to_the_next_conduction_band_eV": 1.43, "hole_mass_mₑ": 0.68, "hole_masses_by_direction_mₑ": {"in the ab plane": 0.86, "along c": 0.47}, "hole_density_of_states_mass_mₑ": 1.1, "effective_density_of_valence_states_at_300_K_per_cm3": 2.8e+19, "valence_top_at": "near k = (0.34, 0.33, 0.17)", "distance_to_the_next_valence_band_eV": 1.23}, "ground_state": {"method": "r²SCAN", "program": "dft", "energy_above_hull_meV_per_atom": 0, "magnetic_order": "none"}, "notes_on_the_results": {"notes": ["The remaining notes are on the crystal's structure and ground state.", "Without spin–orbit coupling, a wide gap in r²SCAN of an oxide of Bi is typically within about 10% of the measured edge of absorption."]}, "run_times": {"this_property": ["r²SCAN single point with band energies, 4 runs (9 atoms, 96 k-points): from 6 s (bands at 1 k-point) to 22 s (bands at 195 k-points) on 4 vCPUs (AMD EPYC), summing to 56 s.", "r²SCAN single point with band energies, 2 runs (9 atoms, 96 k-points, bands at 320 k-points): 8 to 10 s each on 16 vCPUs (AMD EPYC).", "BoltzTraP2, band interpolation and Boltzmann transport (9 atoms, 2 bands, 449 irreducible k-points): 5 s on 4 vCPUs (AMD EPYC).", "Together these used 8.9 vCPU-minutes."]}}